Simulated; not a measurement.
{"subject": "Diffusion of the Si vacancy along the coincidence interface of tetragonal MoSi2(110) with O-terminated α-quartz SiO2(0001)", "series": ["Vacancies, alone or with a guest, diffusing along the coincidence interface of tetragonal MoSi2(110) with O-terminated α-quartz SiO2(0001), in which the moving element changes", "Diffusion of the Si vacancy along interfaces of MoSi2 (C11b), in which the liner or cap changes"], "method": "Plane-wave PAW r²SCAN, at a cutoff of 540 eV, with no spin–orbit coupling, zero-point energy, tunnelling or entropy. The periodic cell has 260 sites and one defect, 13.6 Å from its images. Its size is fixed, as are the atoms at its second interface, 11.6 Å away. The perfect crystal's cell has 81 sites, and meshes that are about as dense. The perfect crystal's lowest form was also relaxed in r²SCAN in a cell of 432 sites. That changes its lowest energy by -0.51 eV in r²SCAN, -0.42 eV in PBEsol and -0.42 eV in RPBE, and the segregation energies count from there. The perfect crystal's barriers are still the smaller cell's. A learned potential proposed the defect's forms and the hops between them, some of several atoms at once, from 4.5 Å into the MoSi2, where heights are negative, to 1.0 Å beyond the interface. Any Si site of the SiO2 in that zone counted as the wire's do. An optimiser of ours then relaxed on r²SCAN's forces the forms that might be lowest, and the forms and saddles of the lowest routes, aiming at 0.03 eV/Å, on 2 k-points and with a Gaussian smearing of 0.25 eV. Those runs had no spin. For some lesser hop it found only a path that stays under the route's top, and no saddle. Hops in which atoms pass from site to site in a ring round the cell, or that take an antisite about half its width from the rest of the defect, were left out. Each relaxed hop was traced from end to end, in steps that move no atom by more than about 1 Å, so a short one may have no points but its ends and its top. No frequencies were calculated. Each energy is a single point on 16 k-points, with a search for lower electronic states, extrapolated from a smearing of 0.15 eV. There the program solves a few k-points and interpolates to the rest, and the search's trials take a coarser mesh. The other methods are such single points on r²SCAN's deciding structures, on 16 k-points, scaled to their own volume of MoSi2: PBEsol (510 eV, lengths × 0.9978) and RPBE (510 eV, lengths × 1.0101). Lengths, charges and moments are r²SCAN's. A route is a chain of hops that carries the defect on without end, at least partly along the named direction, and its migration barrier is its highest point over that defect's lowest form. Either element could hop into the vacancy, making antisites near it (up to three in the search's starts), so the defect is any such group that lacks one Si atom, and it travels whole. Routes that need a second vacancy are left out. The clean interface has the crystal's composition, and a strongly bound defect may mean that a real one doesn't. Each migration barrier counts from the lowest state in its own cell, so where the interface binds the mover it can have a higher one than the crystal and still carry more.", "known_errors": "In random cases without a gap, a second search, twice as hard and on another potential, changed the easiest direction's value by 0.03 eV on average (2% of the mean value), and by over 0.1 eV in 4 of 32, and the other direction's by 0.02 eV on average (1% of the mean value), and by over 0.1 eV in 3 of 32. In tests, mostly of metals' grain boundaries, a new search in a cell of about twice the area changed the easiest direction's value by 0.15 eV on average (8% of the mean value), and by over 0.1 eV in 7 of 12, and the other direction's by 0.13 eV on average (6% of the mean value), and by over 0.1 eV in 3 of 11. One ordered boundary or interface at 0 K isn't a real one, which is more disordered and has many routes. In MoSi2 and WSi2 a defect's energy can converge slowly with the cell's size. So a weak binding's sign may differ at a lower coverage. ", "lab_check": "This sort missed its lab check, of activation energies along wires' interfaces. Differences between liners or caps were off by 0.39 eV, or 128% of their measured size. Real liners and caps are often amorphous, and ours are crystals.", "clean_interface": {"method": "r²SCAN", "surface_cells_of_wire_and_partner": [9, 7], "angle_between_their_shortest_lattice_vectors_deg": 19.0, "wire_strain_percent": 0, "partner_principal_strains_percent": [4.4, 4.0], "wire_thickness_A": 11.6, "partner_thickness_A": 11.3, "wire_atoms_in_a_full_layer": 27, "wire_atoms_added_at_the_interface": 6, "wires_outer_layers": [{"atoms": 6, "spacing_from_the_partners_first_layer_A": 0.84}, {"atoms": 27, "spacing_from_the_partners_first_layer_A": 2.99}], "pairs_across_the_interface": {"Mo-O": {"shortest_A": 1.95, "within_2.64_A": {"pairs_per_nm2": 2.5, "mean_A": 2.26}}, "Mo-Si": {"shortest_A": 3.43}, "Si-O": {"shortest_A": 1.62, "within_2.12_A": {"pairs_per_nm2": 7.5, "mean_A": 1.64}}, "Si-Si": {"shortest_A": 2.95}}, "work_of_parting_one_layer_within_the_wire_J_m2": 3.98, "partner": "Every layer of it has distorted, by 0.36 to 0.96 Å.", "found_by": "learned potentials' searches over translations and the number of the wire's formula units, with the lowest forms relaxed in r²SCAN. The orientation and termination were chosen, and the interface was kept sharp.", "antisites": "The clean interface already has Mo on a site of the crystal's Si (1.3 Å from the plane). Sites here are named by their atoms in the clean cell. So a guest or vacancy in such an atom's place is really on the other sublattice, and its binding includes that antisite's removal, while the other element in its place restores the crystal's order."}, "in_the_perfect_crystal": [{"defect": "the Si vacancy", "searched": {"PET-MAD": {"starts": 283, "forms": 243, "paths": 24}, "r²SCAN": {"forms": 8, "paths": 1}}, "forms": [{"form": "A", "emptiest_Si_site_before_it_was_emptied": {"neighbours_A": {"Si": [2.58, 2.63, 2.63, 2.63, 2.63, 3.2, 3.2, 3.2, 3.2], "Mo": [2.6, 2.6, 2.6, 2.6, 2.62]}, "next_atom_beyond_those_A": 4.11, "Voronoi_volume_A3": 13.4}, "nearest_atom_to_that_site_now_A": 2.46, "over_the_lowest_form_eV": {"r²SCAN": 0.0}}, {"form": "B", "antisites": ["Mo on Si, 2.6 Å from the empty site"], "element_of_the_empty_site": "Mo", "emptiest_Mo_site_before_it_was_emptied": {"neighbours_A": {"Si": [2.6, 2.6, 2.6, 2.6, 2.6, 2.6, 2.6, 2.6, 2.62, 2.62], "Mo": [3.2, 3.2, 3.2, 3.2]}, "next_atom_beyond_those_A": 4.14, "Voronoi_volume_A3": 13.3}, "nearest_atom_to_that_site_now_A": 2.0, "over_the_lowest_form_eV": {"r²SCAN": 3.05}}, {"form": "C", "antisites": ["Si on Mo, 2.6 Å from the empty site"], "atoms_between_sites": ["Mo"], "element_of_the_empty_site": "Si", "emptiest_Si_site_before_it_was_emptied": {"neighbours_A": {"Si": [2.58, 2.63, 2.63, 2.63, 2.63, 3.2, 3.2, 3.2, 3.2], "Mo": [2.6, 2.6, 2.6, 2.6, 2.62]}, "next_atom_beyond_those_A": 4.11, "Voronoi_volume_A3": 13.4}, "nearest_atom_to_that_site_now_A": 1.92, "host_atoms_well_off_their_sites": 1, "over_the_lowest_form_eV": {"r²SCAN": 3.39}}, {"form": "D", "antisites": ["Si on Mo, 2.6 Å from the empty site"], "atoms_between_sites": ["Mo"], "element_of_the_empty_site": "Si", "emptiest_Si_site_before_it_was_emptied": {"neighbours_A": {"Si": [2.58, 2.63, 2.63, 2.63, 2.63, 3.2, 3.2, 3.2, 3.2], "Mo": [2.6, 2.6, 2.6, 2.6, 2.62]}, "next_atom_beyond_those_A": 4.11, "Voronoi_volume_A3": 13.4}, "nearest_atom_to_that_site_now_A": 1.8, "host_atoms_well_off_their_sites": 1, "over_the_lowest_form_eV": {"r²SCAN": 4.11}}, {"form": "E", "antisites": ["Si on Mo, 2.6 Å from the empty site"], "atoms_between_sites": ["Mo"], "element_of_the_empty_site": "Si", "emptiest_Si_site_before_it_was_emptied": {"neighbours_A": {"Si": [2.58, 2.63, 2.63, 2.63, 2.63, 3.2, 3.2, 3.2, 3.2], "Mo": [2.6, 2.6, 2.6, 2.6, 2.62]}, "next_atom_beyond_those_A": 4.11, "Voronoi_volume_A3": 13.4}, "nearest_atom_to_that_site_now_A": 1.94, "over_the_lowest_form_eV": {"r²SCAN": 4.12}}, {"form": "F", "antisites": ["Si on Mo, 2.6 Å from the empty site"], "atoms_between_sites": ["Mo"], "element_of_the_empty_site": "Si", "emptiest_Si_site_before_it_was_emptied": {"neighbours_A": {"Si": [2.58, 2.63, 2.63, 2.63, 2.63, 3.2, 3.2, 3.2, 3.2], "Mo": [2.6, 2.6, 2.6, 2.6, 2.62]}, "next_atom_beyond_those_A": 4.11, "Voronoi_volume_A3": 13.4}, "nearest_atom_to_that_site_now_A": 2.16, "over_the_lowest_form_eV": {"r²SCAN": 4.24}}, {"form": "G", "antisites": ["Mo on Si, 3.2 Å from the empty site", "Si on Mo, 2.6 Å from the empty site"], "element_of_the_empty_site": "Si", "emptiest_Si_site_before_it_was_emptied": {"neighbours_A": {"Si": [2.58, 2.63, 2.63, 2.63, 2.63, 3.2, 3.2, 3.2, 3.2], "Mo": [2.6, 2.6, 2.6, 2.6, 2.62]}, "next_atom_beyond_those_A": 4.11, "Voronoi_volume_A3": 13.4}, "nearest_atom_to_that_site_now_A": 2.49, "over_the_lowest_form_eV": {"r²SCAN": 4.43}}], "main_hops": [{"hop": 1, "between_forms": ["A", "A"], "atoms_that_move_A": [["Si", 2.36]], "Si_at_the_top": {"neighbours_A": {"Mo": [2.36, 2.36], "Si": [2.53, 2.53, 2.66, 2.66]}, "next_atom_beyond_those_A": 3.14, "Voronoi_volume_A3": 16.4, "Bader_charge_e": 0.08}, "top_over_its_two_ends_eV": {"r²SCAN": [0.58, 0.58]}, "top_over_the_lowest_form_eV": {"r²SCAN": 0.58}}], "lowest_route_in_any_direction": {"hops_in_a_repeat": 2, "repeat_A": 3.2, "highest_hop": 1, "migration_barrier_eV": {"r²SCAN": 0.58, "PBEsol": 0.59, "RPBE": 0.53}}}], "at_the_interface": [{"defect": "the Si vacancy", "searched": {"PET-MAD": {"starts": 825, "forms": 296, "paths": 489}, "r²SCAN": {"forms": 16, "paths": 6, "further_tops_looked_at": 18}}, "forms": [{"form": "A", "emptiest_Si_site_before_it_was_emptied": {"height_A": -1.81, "neighbours_A": {"Si": [2.5, 2.58, 2.62, 2.8, 2.81, 3.11, 3.17], "Mo": [2.54, 2.54, 2.57, 2.63], "O": [2.86]}, "next_atom_beyond_those_A": 3.69, "Voronoi_volume_A3": 14.6}, "nearest_atom_to_that_site_now_A": 2.47, "over_the_lowest_form_eV": {"r²SCAN": 0.0}}, {"form": "B", "antisites": ["Si on Mo, 2.7 Å from the empty site"], "atoms_between_sites": ["Mo", "O"], "element_of_the_empty_site": "Si", "emptiest_Si_site_before_it_was_emptied": {"height_A": 0.47, "neighbours_A": {"O": [1.62, 1.71]}, "next_atom_beyond_those_A": 2.41, "Voronoi_volume_A3": 15.0}, "nearest_atom_to_that_site_now_A": 1.84, "host_atoms_well_off_their_sites": 2, "over_the_lowest_form_eV": {"r²SCAN": 0.04}}, {"form": "C", "emptiest_Si_site_before_it_was_emptied": {"height_A": -1.76, "neighbours_A": {"Si": [2.55, 2.61, 2.62, 2.69], "Mo": [2.57, 2.57, 2.64, 2.66]}, "next_atom_beyond_those_A": 3.15, "Voronoi_volume_A3": 15.8}, "nearest_atom_to_that_site_now_A": 2.53, "over_the_lowest_form_eV": {"r²SCAN": 0.15}}, {"form": "D", "antisites": ["Si on Mo, 3.9 Å from the empty site"], "atoms_between_sites": ["Mo", "O", "O", "Si"], "element_of_the_empty_site": "Si", "emptiest_Si_site_before_it_was_emptied": {"height_A": 0.46, "neighbours_A": {"O": [1.63, 1.65]}, "next_atom_beyond_those_A": 2.41, "Voronoi_volume_A3": 15.0}, "nearest_atom_to_that_site_now_A": 2.01, "host_atoms_well_off_their_sites": 3, "over_the_lowest_form_eV": {"r²SCAN": 0.18}}, {"form": "E", "antisites": ["Si on Mo, 4.7 Å from the empty site"], "atoms_between_sites": ["Mo", "O", "O", "Si"], "element_of_the_empty_site": "Si", "emptiest_Si_site_before_it_was_emptied": {"height_A": 0.45, "neighbours_A": {"O": [1.62, 1.63]}, "next_atom_beyond_those_A": 2.38, "Voronoi_volume_A3": 14.1}, "nearest_atom_to_that_site_now_A": 1.9, "host_atoms_well_off_their_sites": 3, "over_the_lowest_form_eV": {"r²SCAN": 0.2}}, {"form": "F", "emptiest_Si_site_before_it_was_emptied": {"height_A": -1.71, "neighbours_A": {"Si": [2.5, 2.62, 2.63, 2.63, 2.8], "Mo": [2.58, 2.59, 2.6, 2.63]}, "next_atom_beyond_those_A": 3.21, "Voronoi_volume_A3": 15.9}, "nearest_atom_to_that_site_now_A": 2.49, "over_the_lowest_form_eV": {"r²SCAN": 0.21}}, {"form": "G", "emptiest_Si_site_before_it_was_emptied": {"height_A": -1.82, "neighbours_A": {"Si": [2.5, 2.56, 2.6, 2.65, 2.9, 3.12, 3.14], "Mo": [2.56, 2.59, 2.6, 2.65], "O": [2.89]}, "next_atom_beyond_those_A": 3.71, "Voronoi_volume_A3": 14.5}, "nearest_atom_to_that_site_now_A": 2.49, "over_the_lowest_form_eV": {"r²SCAN": 0.28}}, {"form": "H", "emptiest_Si_site_before_it_was_emptied": {"height_A": -1.82, "neighbours_A": {"Si": [2.5, 2.56, 2.6, 2.65, 2.9, 3.12, 3.14], "Mo": [2.56, 2.59, 2.6, 2.65], "O": [2.89]}, "next_atom_beyond_those_A": 3.71, "Voronoi_volume_A3": 14.5}, "nearest_atom_to_that_site_now_A": 2.49, "over_the_lowest_form_eV": {"r²SCAN": 0.28}}, {"form": "I", "emptiest_Si_site_before_it_was_emptied": {"height_A": 0.46, "neighbours_A": {"O": [1.63, 1.65]}, "next_atom_beyond_those_A": 2.38, "Voronoi_volume_A3": 15.9}, "nearest_atom_to_that_site_now_A": 1.34, "host_atoms_well_off_their_sites": 2, "over_the_lowest_form_eV": {"r²SCAN": 0.45}}, {"form": "J", "emptiest_Si_site_before_it_was_emptied": {"height_A": -1.69, "neighbours_A": {"Si": [2.59, 2.64, 2.66, 2.69], "Mo": [2.59, 2.61, 2.61, 2.64]}, "next_atom_beyond_those_A": 3.17, "Voronoi_volume_A3": 16.9}, "nearest_atom_to_that_site_now_A": 2.52, "over_the_lowest_form_eV": {"r²SCAN": 0.58}}, {"form": "K", "emptiest_Si_site_before_it_was_emptied": {"height_A": -1.71, "neighbours_A": {"Si": [2.5, 2.64, 2.64, 2.65], "Mo": [2.6, 2.61, 2.62, 2.66]}, "next_atom_beyond_those_A": 3.23, "Voronoi_volume_A3": 17.4}, "nearest_atom_to_that_site_now_A": 2.5, "over_the_lowest_form_eV": {"r²SCAN": 0.76}}], "main_hops": [{"hop": 1, "between_forms": ["K", "H"], "atoms_that_move_A": [["Si", 2.63]], "Si_at_the_top": {"height_A": -1.92, "neighbours_A": {"Si": [2.43, 2.73, 2.76, 2.86, 2.88], "Mo": [2.49, 2.51, 2.63], "O": [3.02]}, "next_atom_beyond_those_A": 3.12, "Voronoi_volume_A3": 17.9, "Bader_charge_e": 0.01}, "top_over_its_two_ends_eV": {"r²SCAN": [0.19, 0.68]}, "top_over_the_lowest_form_eV": {"r²SCAN": 0.96}}, {"hop": 2, "between_forms": ["J", "C"], "atoms_that_move_A": [["Si", 2.8]], "Si_at_the_top": {"height_A": -1.87, "neighbours_A": {"Mo": [2.44, 2.54, 2.65], "Si": [2.45, 2.74, 2.82, 2.92]}, "next_atom_beyond_those_A": 3.1, "Voronoi_volume_A3": 19.0, "Bader_charge_e": 0.03}, "top_over_its_two_ends_eV": {"r²SCAN": [0.42, 0.85]}, "top_over_the_lowest_form_eV": {"r²SCAN": 1.01}}, {"hop": 3, "between_forms": ["F", "A"], "atoms_that_move_A": [["Si", 2.88]], "Si_at_the_top": {"height_A": -2.15, "neighbours_A": {"Si": [2.32, 2.47, 2.73], "Mo": [2.4, 2.42, 2.6]}, "next_atom_beyond_those_A": 2.99, "Voronoi_volume_A3": 16.4, "Bader_charge_e": -0.04, "moment_muB": 0.02}, "top_over_its_two_ends_eV": {"r²SCAN": [0.82, 1.03]}, "top_over_the_lowest_form_eV": {"r²SCAN": 1.03}}, {"hop": 4, "between_forms": ["K", "J"], "atoms_that_move_A": [["Si", 2.61]], "Si_at_the_top": {"height_A": -1.78, "neighbours_A": {"Mo": [2.42, 2.5, 2.78], "Si": [2.5, 2.73, 2.85, 3.06]}, "next_atom_beyond_those_A": 3.34, "Voronoi_volume_A3": 21.4, "Bader_charge_e": 0.05}, "top_over_its_two_ends_eV": {"r²SCAN": [0.34, 0.52]}, "top_over_the_lowest_form_eV": {"r²SCAN": 1.1}}], "lowest_route_along_[-111]": {"hops_in_a_repeat": 6, "repeat_A": {"[-111]": 6.81, "the normal to [-111]": 11.76}, "highest_hop": 4, "migration_barrier_eV": {"r²SCAN": 1.1, "PBEsol": 1.27, "RPBE": 1.06}}, "lowest_route_along_the_normal_to_[-111]": {"hops_in_a_repeat": 6, "repeat_A": {"[-111]": 6.81, "the normal to [-111]": 11.76}, "highest_hop": 4, "migration_barrier_eV": {"r²SCAN": 1.1, "PBEsol": 1.27, "RPBE": 1.06}}}], "result": {"in the perfect crystal": {"migration_barrier_eV": {"r²SCAN": 0.58, "PBEsol": 0.59, "RPBE": 0.53}}, "along [-111]": {"migration_barrier_eV": {"r²SCAN": 1.1, "PBEsol": 1.27, "RPBE": 1.06}}, "along the normal to [-111]": {"migration_barrier_eV": {"r²SCAN": 1.1, "PBEsol": 1.27, "RPBE": 1.06}}, "segregation_energy_eV_negative_if_bound": {"r²SCAN": -1.04, "PBEsol": -1.21, "RPBE": -1.1}, "easiest_top_over_the_lowest_state_in_the_perfect_crystal_eV": {"r²SCAN": 0.07, "PBEsol": 0.05, "RPBE": -0.04}, "easiest_direction_less_the_perfect_crystal_eV": {"r²SCAN": 0.53, "PBEsol": 0.68, "RPBE": 0.53}, "agreement": "The methods agree on the sign. In r²SCAN, PBEsol and RPBE the migration barrier is higher along the interface. They span 0.15 eV, or 22% of the largest.", "with_the_segregation_energy_counted": {"about": "That difference plus the segregation energy is the change in the activation energy of the flux that this defect carries, while it's dilute and in equilibrium with the perfect crystal. A strongly bound one soon fills its sites, and then gains less. Another defect may carry more.", "easiest_direction_less_the_perfect_crystal_eV": {"r²SCAN": -0.51, "PBEsol": -0.53, "RPBE": -0.57}, "agreement": "The methods agree on the sign. In r²SCAN, PBEsol and RPBE that flux has a lower activation energy along the interface. They span 0.06 eV, or 11% of the largest."}, "log10_rates": {"about": "The common logarithm of (kT/h) exp(−E/kT), per second, with that migration barrier as E. The prefactor is assumed, and entropies and correlation are left out, so it may be off by a few powers of ten. It's for a defect that is already there.", "at_100_C": {"easiest direction": {"r²SCAN": -2.0, "PBEsol": -4.3, "RPBE": -1.4, "spread": 2.9}, "perfect crystal": {"r²SCAN": 5.1, "PBEsol": 4.9, "RPBE": 5.7, "spread": 0.8}}, "at_400_C": {"easiest direction": {"r²SCAN": 4.9, "PBEsol": 3.6, "RPBE": 5.2, "spread": 1.6}, "perfect crystal": {"r²SCAN": 8.8, "PBEsol": 8.7, "RPBE": 9.2, "spread": 0.5}}}}, "structures": {"of": "the Si vacancy, at the interface, relaxed in r²SCAN", "cell_A": [[13.5521, 0.0, 0.0], [6.7438, 11.755, 0.0], [-0.2335, 0.089, 22.9267]], "interface_at_z_A": 11.46, "symbols": "Mo Mo Mo Mo Mo Mo Mo Mo Mo O O O O O O O O O O O O O O Si Si Si Si Si Si Si Si Si Si Si Si Si Si Si Si Si Si Si Si Si Si Si Si Si Mo Mo Mo Mo Mo Mo Mo Mo Mo Mo Mo Mo Mo Mo Mo Mo Mo Mo Mo Mo Mo Mo Mo Mo Mo Mo Mo Mo Mo Mo Mo Mo Mo Mo Mo Mo O O O O O O O O O O O O O O O O O O O O O O O O O O O O O O O O O O O O O O O O O O O O O O O O O O O O O O O O O O O O O O O O O O O O O O Mo Mo Si Si Si Si Si Si Si Si Si Si Si Si Si Si Si Si Si Si Si Si Si Si Si Si Si Si Si Si Si Si Si Si Si Si Si Si Si Si Si Si Si Si Si Si Si Si Si Si Si Si Si Si Si Si Si Si Si Si Si Si Si Si Si Si Si Si Si Si Si Si Si Si Si Si Si Si Si Si Si Si Si Si Si Si Si Si Si Si Si Si Si Si Si Si Si Si Si Si Si Si Si Si Si", "lowest_form_A": [[9.69, 11.63, 0.64], [14.15, 11.67, 0.77], [5.17, 3.84, 0.82], [18.68, 11.58, 0.72], [9.67, 3.85, 0.74], [7.37, 7.8, 0.74], [14.16, 3.92, 0.7], [11.91, 7.84, 0.81], [16.52, 7.82, 0.68], [17.23, 10.8, 21.85], [2.8, 5.29, 21.49], [13.62, 8.91, 21.53], [11.55, 3.5, 20.9], [8.48, 7.14, 22.01], [7.43, 2.56, 21.69], [2.37, 0.24, 21.64], [16.38, 7.92, 21.61], [1.94, 2.75, 22.06], [11.59, 6.01, 21.66], [11.33, 1.36, 22.0], [6.74, 5.06, 21.74], [12.47, 11.17, 21.88], [7.2, 9.37, 21.97], [5.21, 1.28, 0.84], [2.94, 2.71, 0.67], [9.55, 1.26, 0.92], [7.4, 2.48, 0.44], [7.38, 5.06, 0.49], [5.2, 6.38, 0.85], [13.56, 1.62, 1.1], [11.52, 3.01, 22.49], [11.93, 5.32, 0.37], [9.69, 6.48, 0.52], [9.78, 9.14, 0.86], [7.35, 10.4, 0.46], [16.52, 5.21, 0.25], [14.22, 6.48, 0.78], [14.21, 8.98, 0.28], [11.92, 10.47, 0.47], [18.68, 9.07, 0.96], [16.35, 10.42, 0.34], [10.86, 0.27, 20.84], [16.52, 6.66, 20.63], [13.0, 10.16, 20.71], [11.74, 5.02, 20.39], [7.98, 8.31, 20.95], [7.0, 3.8, 20.74], [2.15, 1.63, 20.87], [10.78, 9.75, 3.02], [15.32, 9.73, 3.01], [6.29, 1.89, 3.01], [6.3, 9.73, 3.02], [10.83, 1.87, 2.98], [8.55, 5.83, 2.94], [1.8, 1.89, 2.89], [13.07, 5.84, 2.96], [4.04, 5.83, 3.01], [11.93, 7.77, 5.22], [16.44, 7.77, 5.25], [14.17, 11.7, 5.23], [7.42, 7.77, 5.24], [18.7, 11.69, 5.24], [9.68, 3.86, 5.21], [9.65, 11.71, 5.21], [14.2, 3.85, 5.19], [5.16, 3.86, 5.23], [13.06, 5.81, 7.47], [4.01, 5.84, 7.47], [15.31, 9.75, 7.48], [8.54, 5.79, 7.49], [6.27, 9.71, 7.51], [10.8, 1.93, 7.46], [10.78, 9.73, 7.47], [1.75, 1.88, 7.42], [6.31, 1.89, 7.46], [14.31, 3.84, 9.78], [5.07, 3.83, 9.67], [16.44, 7.85, 9.7], [9.7, 3.86, 9.78], [7.44, 7.72, 9.74], [18.7, 11.7, 9.65], [11.94, 7.75, 9.66], [9.6, 11.74, 9.66], [14.14, 11.74, 9.69], [15.82, 9.65, 12.95], [15.4, 4.91, 13.06], [11.4, 8.13, 13.2], [10.07, 3.67, 11.93], [6.36, 6.66, 12.94], [5.5, 1.28, 12.57], [0.87, 0.02, 12.78], [18.28, 8.78, 12.53], [3.71, 3.28, 12.19], [13.62, 6.92, 12.74], [12.52, 1.98, 12.57], [8.8, 5.87, 12.73], [7.76, 0.26, 13.21], [9.61, 10.15, 12.79], [16.5, 11.41, 14.74], [15.38, 6.94, 14.69], [11.47, 10.32, 14.57], [10.67, 4.83, 14.25], [6.7, 8.84, 14.31], [5.6, 3.39, 14.07], [14.38, 1.89, 14.53], [4.48, 7.31, 14.66], [3.48, 1.68, 14.24], [13.3, 5.22, 14.67], [12.38, 0.14, 14.45], [8.28, 3.64, 14.02], [14.16, 10.08, 14.88], [9.38, 8.54, 14.76], [18.18, 10.55, 16.52], [3.39, 5.75, 16.43], [12.52, 8.97, 16.51], [11.91, 3.87, 16.38], [7.64, 7.41, 16.27], [7.02, 2.32, 16.0], [2.34, 0.67, 16.38], [16.57, 8.4, 16.52], [2.44, 3.31, 15.99], [11.5, 6.5, 16.13], [10.91, 1.41, 16.24], [6.76, 4.95, 15.79], [12.7, 11.66, 16.4], [7.91, 10.06, 16.27], [16.24, 10.33, 18.28], [14.83, 4.86, 17.73], [10.73, 8.06, 18.13], [10.0, 3.13, 18.0], [6.11, 6.28, 17.98], [5.4, 1.78, 18.07], [7.28, 11.67, 18.15], [4.9, 8.69, 18.34], [3.74, 3.87, 18.19], [13.25, 7.03, 18.0], [12.48, 2.07, 18.21], [8.63, 5.38, 17.54], [7.92, 0.76, 17.9], [9.71, 10.54, 18.15], [9.58, 0.61, 19.93], [15.38, 6.71, 19.47], [11.72, 9.81, 19.78], [10.56, 5.32, 19.31], [6.86, 7.81, 19.92], [5.61, 3.5, 20.0], [0.76, 1.68, 20.03], [4.43, 6.66, 19.93], [3.44, 1.94, 19.92], [13.21, 5.13, 19.75], [18.9, 11.81, 19.9], [8.22, 4.06, 19.72], [14.14, 10.84, 19.8], [9.24, 8.91, 20.16], [11.91, 2.48, 10.78], [5.14, 9.14, 10.18], [13.07, 11.02, 2.9], [4.03, 0.56, 2.94], [17.55, 11.04, 2.89], [8.53, 0.55, 3.01], [8.57, 3.21, 2.91], [6.3, 4.48, 2.93], [8.55, 11.04, 2.89], [13.07, 0.48, 3.07], [13.05, 3.31, 2.93], [10.8, 4.5, 2.86], [10.82, 7.13, 2.94], [8.51, 8.41, 2.94], [4.05, 3.23, 2.97], [15.31, 4.53, 2.9], [15.35, 7.15, 2.92], [13.06, 8.46, 2.92], [6.31, 7.12, 2.98], [17.54, 8.42, 3.02], [14.2, 9.09, 5.2], [11.92, 10.39, 5.23], [5.16, 9.09, 5.24], [16.43, 10.38, 5.21], [9.71, 1.26, 5.2], [7.43, 2.55, 5.22], [9.67, 9.09, 5.21], [7.41, 10.37, 5.25], [0.67, 1.26, 5.24], [11.94, 2.56, 5.22], [11.94, 5.17, 5.21], [9.65, 6.45, 5.18], [5.18, 1.25, 5.19], [2.89, 2.55, 5.19], [2.9, 5.17, 5.23], [14.17, 6.47, 5.18], [7.43, 5.17, 5.2], [5.14, 6.46, 5.21], [15.31, 7.14, 7.45], [13.05, 8.44, 7.48], [6.28, 7.12, 7.5], [17.6, 8.46, 7.55], [17.58, 11.06, 7.5], [8.57, 0.61, 7.45], [10.8, 7.11, 7.45], [8.54, 8.41, 7.5], [8.52, 11.03, 7.5], [13.05, 0.61, 7.47], [13.07, 3.2, 7.55], [10.8, 4.49, 7.53], [13.04, 11.05, 7.5], [4.0, 0.62, 7.44], [4.02, 3.2, 7.51], [15.32, 4.47, 7.52], [8.56, 3.21, 7.5], [6.26, 4.49, 7.5], [2.9, 5.3, 9.71], [14.17, 6.48, 9.69], [7.39, 5.08, 9.72], [5.1, 6.47, 9.73], [14.18, 9.15, 9.76], [16.41, 10.48, 9.74], [12.06, 5.03, 9.73], [9.71, 6.44, 9.69], [9.71, 9.09, 9.74], [16.68, 8.73, 11.93], [14.15, 1.3, 9.65], [9.77, 1.28, 9.71], [11.86, 10.38, 9.75], [5.12, 1.22, 9.63], [8.93, 11.34, 11.93], [6.82, 0.55, 11.92], [7.35, 2.56, 9.72], [5.58, 7.89, 13.63], [4.58, 2.41, 13.29], [14.41, 5.99, 13.8], [13.39, 1.03, 13.55], [9.47, 4.45, 13.21], [15.27, 10.79, 13.95], [10.47, 9.29, 13.83], [17.89, 11.76, 15.48], [16.72, 7.1, 15.58], [12.72, 10.26, 15.6], [11.82, 5.11, 15.34], [7.91, 8.72, 15.4], [6.95, 3.57, 14.96], [2.26, 1.87, 15.3], [17.36, 9.49, 17.44], [2.71, 4.44, 17.1], [11.98, 7.61, 17.2], [11.33, 2.62, 17.21], [7.28, 5.99, 16.91], [6.57, 1.21, 17.11], [8.52, 11.18, 17.25], [5.56, 7.38, 19.05], [4.54, 2.76, 19.05], [14.18, 5.94, 18.75], [13.25, 0.94, 19.07], [9.35, 4.46, 18.65], [15.34, 11.5, 18.96], [10.35, 9.34, 19.06], [7.66, 6.71, 11.92], [12.32, 7.56, 11.99], [7.38, 10.36, 9.78], [15.74, 3.9, 11.82]], "top_of_the_easiest_route_A": [[9.69, 11.63, 0.64], [14.15, 11.67, 0.77], [5.17, 3.84, 0.82], [18.68, 11.58, 0.72], [9.67, 3.85, 0.74], [7.37, 7.8, 0.74], [14.16, 3.92, 0.7], [11.91, 7.84, 0.81], [16.52, 7.82, 0.68], [17.23, 10.8, 21.85], [2.8, 5.29, 21.49], [13.62, 8.91, 21.53], [11.55, 3.5, 20.9], [8.48, 7.14, 22.01], [7.43, 2.56, 21.69], [2.37, 0.24, 21.64], [16.38, 7.92, 21.61], [1.94, 2.75, 22.06], [11.59, 6.01, 21.66], [11.33, 1.36, 22.0], [6.74, 5.06, 21.74], [12.47, 11.17, 21.88], [7.2, 9.37, 21.97], [5.21, 1.28, 0.84], [2.94, 2.71, 0.67], [9.55, 1.26, 0.92], [7.4, 2.48, 0.44], [7.38, 5.06, 0.49], [5.2, 6.38, 0.85], [13.56, 1.62, 1.1], [11.52, 3.01, 22.49], [11.93, 5.32, 0.37], [9.69, 6.48, 0.52], [9.78, 9.14, 0.86], [7.35, 10.4, 0.46], [16.52, 5.21, 0.25], [14.22, 6.48, 0.78], [14.21, 8.98, 0.28], [11.92, 10.47, 0.47], [18.68, 9.07, 0.96], [16.35, 10.42, 0.34], [10.86, 0.27, 20.84], [16.52, 6.66, 20.63], [13.0, 10.16, 20.71], [11.74, 5.02, 20.39], [7.98, 8.31, 20.95], [7.0, 3.8, 20.74], [2.15, 1.63, 20.87], [10.79, 9.74, 3.02], [15.33, 9.73, 3.01], [6.29, 1.89, 3.01], [6.3, 9.72, 3.01], [10.84, 1.87, 2.98], [8.56, 5.83, 2.93], [1.8, 1.88, 2.88], [13.07, 5.84, 2.96], [4.04, 5.83, 3.0], [11.94, 7.77, 5.22], [16.45, 7.76, 5.24], [14.18, 11.69, 5.23], [7.42, 7.77, 5.23], [18.71, 11.69, 5.23], [9.69, 3.86, 5.19], [9.65, 11.71, 5.2], [14.21, 3.84, 5.18], [5.17, 3.86, 5.21], [13.08, 5.77, 7.46], [4.03, 5.82, 7.45], [15.34, 9.75, 7.46], [8.55, 5.79, 7.46], [6.28, 9.71, 7.49], [10.82, 1.92, 7.45], [10.8, 9.73, 7.47], [1.77, 1.9, 7.44], [6.3, 1.91, 7.44], [14.31, 3.8, 9.78], [5.14, 3.88, 9.59], [16.46, 7.83, 9.71], [9.72, 3.84, 9.79], [7.44, 7.72, 9.71], [18.71, 11.68, 9.64], [11.92, 7.63, 9.65], [9.56, 11.69, 9.65], [14.14, 11.84, 9.72], [15.77, 9.66, 12.95], [15.29, 4.95, 13.12], [11.33, 8.17, 13.13], [10.01, 3.69, 11.93], [6.31, 6.69, 12.92], [5.41, 1.33, 12.53], [0.83, 0.06, 12.74], [18.26, 8.82, 12.51], [3.51, 3.27, 12.32], [13.6, 7.03, 12.81], [12.49, 2.0, 12.6], [8.73, 5.88, 12.73], [7.62, 0.22, 13.28], [9.6, 10.26, 12.85], [16.48, 11.45, 14.7], [15.32, 6.96, 14.76], [11.51, 10.31, 14.57], [10.59, 4.82, 14.27], [6.68, 8.86, 14.31], [5.53, 3.39, 14.08], [14.37, 1.89, 14.53], [4.42, 7.36, 14.64], [3.48, 1.61, 14.31], [13.21, 5.27, 14.69], [12.37, 0.14, 14.46], [8.21, 3.62, 14.0], [14.19, 10.05, 14.98], [9.37, 8.58, 14.76], [18.14, 10.52, 16.49], [3.4, 5.72, 16.4], [12.48, 8.93, 16.53], [11.88, 3.86, 16.37], [7.64, 7.37, 16.21], [6.98, 2.28, 15.98], [2.29, 0.64, 16.41], [16.56, 8.37, 16.58], [2.43, 3.28, 16.01], [11.4, 6.48, 16.17], [10.89, 1.39, 16.26], [6.72, 4.91, 15.81], [12.68, 11.62, 16.46], [7.87, 10.02, 16.31], [16.25, 10.34, 18.29], [14.84, 4.87, 17.72], [10.7, 8.05, 18.17], [9.99, 3.12, 18.01], [6.1, 6.3, 17.97], [5.4, 1.78, 18.08], [7.26, 11.64, 18.18], [4.91, 8.72, 18.36], [3.74, 3.87, 18.2], [13.22, 7.0, 18.0], [12.48, 2.06, 18.21], [8.62, 5.37, 17.54], [7.92, 0.77, 17.9], [9.7, 10.53, 18.16], [9.57, 0.62, 19.94], [15.38, 6.71, 19.48], [11.72, 9.81, 19.78], [10.56, 5.32, 19.3], [6.86, 7.81, 19.92], [5.61, 3.51, 20.0], [0.76, 1.68, 20.03], [4.43, 6.67, 19.92], [3.44, 1.95, 19.92], [13.22, 5.12, 19.76], [18.9, 11.81, 19.91], [8.22, 4.06, 19.72], [14.14, 10.84, 19.8], [9.24, 8.92, 20.19], [11.95, 2.46, 10.79], [5.15, 9.12, 10.22], [13.07, 11.02, 2.91], [4.03, 0.56, 2.94], [17.55, 11.03, 2.89], [8.54, 0.55, 3.01], [8.58, 3.2, 2.91], [6.31, 4.48, 2.92], [8.55, 11.03, 2.89], [13.08, 0.47, 3.06], [13.05, 3.31, 2.92], [10.81, 4.5, 2.86], [10.82, 7.13, 2.94], [8.52, 8.41, 2.94], [4.05, 3.23, 2.96], [15.31, 4.53, 2.89], [15.36, 7.15, 2.92], [13.06, 8.45, 2.92], [6.31, 7.12, 2.98], [17.54, 8.42, 3.02], [14.2, 9.09, 5.2], [11.93, 10.38, 5.24], [5.17, 9.08, 5.24], [16.43, 10.37, 5.24], [9.72, 1.25, 5.2], [7.44, 2.55, 5.22], [9.69, 9.08, 5.22], [7.41, 10.36, 5.25], [0.67, 1.25, 5.21], [11.94, 2.56, 5.21], [11.94, 5.16, 5.21], [9.67, 6.45, 5.18], [5.19, 1.25, 5.19], [2.9, 2.54, 5.18], [2.9, 5.17, 5.22], [14.18, 6.47, 5.19], [7.44, 5.16, 5.18], [5.15, 6.46, 5.2], [15.32, 7.16, 7.48], [13.08, 8.41, 7.54], [6.29, 7.12, 7.48], [17.62, 8.45, 7.55], [17.58, 11.05, 7.5], [8.58, 0.61, 7.47], [10.81, 7.1, 7.44], [8.56, 8.41, 7.5], [8.52, 11.02, 7.49], [13.06, 0.6, 7.47], [13.06, 3.18, 7.52], [10.81, 4.48, 7.53], [13.08, 11.06, 7.5], [4.04, 0.56, 7.44], [4.05, 3.21, 7.44], [15.32, 4.5, 7.5], [8.58, 3.21, 7.5], [6.29, 4.51, 7.46], [2.94, 5.22, 9.7], [14.19, 6.44, 9.71], [7.46, 5.11, 9.71], [5.11, 6.49, 9.71], [12.46, 10.0, 9.68], [16.38, 10.43, 9.73], [12.06, 5.01, 9.74], [9.71, 6.45, 9.66], [16.64, 8.75, 11.94], [14.16, 1.24, 9.67], [9.8, 1.25, 9.73], [9.76, 9.08, 9.74], [5.11, 1.24, 9.62], [8.91, 11.38, 11.91], [2.94, 2.47, 9.63], [6.74, 0.55, 11.95], [7.36, 2.58, 9.7], [5.54, 7.93, 13.63], [4.49, 2.41, 13.32], [14.34, 6.04, 13.86], [13.37, 1.04, 13.56], [9.4, 4.45, 13.21], [15.22, 10.79, 13.98], [10.46, 9.33, 13.83], [17.86, 11.76, 15.47], [16.7, 7.1, 15.6], [12.72, 10.24, 15.64], [11.74, 5.11, 15.36], [7.89, 8.71, 15.39], [6.9, 3.54, 14.96], [2.23, 1.84, 15.33], [17.35, 9.49, 17.46], [2.71, 4.43, 17.1], [11.94, 7.58, 17.22], [11.31, 2.61, 17.22], [7.27, 5.97, 16.9], [6.56, 1.2, 17.11], [8.49, 11.15, 17.28], [5.56, 7.39, 19.04], [4.54, 2.76, 19.05], [14.17, 5.93, 18.75], [13.25, 0.94, 19.08], [9.35, 4.46, 18.65], [15.34, 11.5, 18.96], [10.35, 9.34, 19.07], [7.62, 6.73, 11.91], [12.32, 7.58, 11.98], [7.38, 10.32, 9.77], [15.58, 3.94, 11.88]]}, "run_times": ["search for forms and paths on the learned potential PET-MAD (259 atoms): 24,002 s on 16 vCPUs (Intel Xeon).", "r²SCAN relaxations of forms, paths and saddles in the DFT code, 22 runs (259 atoms): 226 to 5,979 s each on 16 vCPUs (AMD EPYC, AMD EPYC 9755, Intel Xeon 6975P-C, Intel Xeon Platinum 8259CL, Intel Xeon Platinum 8488C).", "search for forms and paths on the learned potential PET-MAD, 11 runs (80 to 259 atoms): 3 to 9,342 s each on 8 vCPUs (AMD EPYC, Intel Xeon).", "r²SCAN single point, with a search for lower electronic states, in the DFT code, 18 runs (259 to 432 atoms): 56 to 119 s each on one H100.", "PBEsol stresses of the perfect crystal, for its lattice, in the DFT code (3 atoms): 20 s on 16 vCPUs (AMD EPYC).", "PBEsol single point, with a search for lower electronic states, in the DFT code, 5 runs (259 to 432 atoms): 24 to 43 s each on one H100.", "RPBE stresses of the perfect crystal, for its lattice, in the DFT code (3 atoms): 19 s on 16 vCPUs (AMD EPYC).", "RPBE single point, with a search for lower electronic states, in the DFT code, 5 runs (259 to 432 atoms): 19 to 41 s each on one H100.", "PBEsol single point, with a search for lower electronic states, in the DFT code (260 atoms): 483 s on 32 vCPUs (Intel Xeon).", "RPBE single point, with a search for lower electronic states, in the DFT code (260 atoms): 374 s on 32 vCPUs (AMD EPYC).", "r²SCAN relaxations of forms, paths and saddles in the DFT code, 6 runs (80 atoms): 223 to 428 s each on 8 vCPUs (AMD EPYC, Intel Xeon).", "r²SCAN single point, with a search for lower electronic states, in the DFT code, 11 runs (80 to 81 atoms): 231 to 588 s each on 8 vCPUs (AMD EPYC, Intel Xeon).", "PBEsol single point, with a search for lower electronic states, in the DFT code, 5 runs (80 to 81 atoms): 68 to 253 s each on 8 vCPUs (AMD EPYC).", "RPBE single point, with a search for lower electronic states, in the DFT code, 5 runs (80 to 81 atoms): 96 to 227 s each on 8 vCPUs (AMD EPYC).", "r²SCAN relaxation (80 atoms): 115 s on 8 vCPUs (Intel Xeon).", "rev-vdW-DF2 stresses of the perfect crystal, for its lattice, in the DFT code (3 atoms): 36 s on 16 vCPUs (Intel Xeon).", "rev-vdW-DF2 single point, with a search for lower electronic states, in the DFT code, 2 runs (80 to 81 atoms): 86 to 112 s each on 8 vCPUs (AMD EPYC).", "r²SCAN relaxation (431 atoms): 16 s on one H100.", "rev-vdW-DF2 single point, with a search for lower electronic states, in the DFT code, 2 runs (431 to 432 atoms): 22 to 34 s each on one H100."]}